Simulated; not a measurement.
{"formula": "SrBiBS4", "space_group": "P2_1/m", "property": "orbital make-up of the electronic states", "method": {"name": "r²SCAN, with Löwdin's projections of the states", "program": "our DFT code", "known_error": "In our tests on 61 crystals, our DFT code and VASP agreed within 0.05 eV on a centre and 1 point on a share nine times in ten, but another choice of orbitals often changes a share by 10 to 60% of itself, and typically moves a centre by 0.1 eV, or by 0.3 for an early metal's d and 0.7 for a metal's p."}, "notes": ["Our DFT code projects the states on free atoms' orbitals, made orthogonal by Löwdin's method, and our own script averages over energy, so counts and shares are approximate.", "A shell's centre is the mean energy of the middle 80% of its filled states, over all its element's atoms, and its marks are the means around their 10% and 90% points. Its count includes its share of the bonds, so a formally empty shell has one too.", "Energies are from the valence-band top, and states are counted down to −17 eV. A shell may have gaps between its marks, so its centre is a mean and needn't be a level. Weight in a distant band can pull a mark far out, and the centre too.", "The shares of the highest filled and the lowest empty state are means over any states that are degenerate with them. Those within 0.3 eV can differ, since a flatter band nearby can outweigh that state.", "The rest of the states lies in shells that aren't named, such as most elements' outer s, or in no orbital, as between the atoms. Most metals' empty p shells aren't projected on, so their neighbours' counts and shares take in part of that weight.", "The empty d shell of Sr is projected on for the shares, and not for the counts.", "The d shell of Sr is wide enough to take in part of the neighbours' states, so its weight in the filled states can be too high.", "These states are calculated without spin–orbit coupling, which would split Bi 6p.", "The remaining notes are on the crystal's structure and ground state.", "Without spin–orbit coupling, the gap in r²SCAN of a compound of Pb, Bi or Po can be far wider than the real one, as it is in PbTe and Bi₂Te₃.", "With spin–orbit coupling a gap in r²SCAN is usually too narrow, so it needn't be nearer the real one than the gap without."], "structure": {"cell": {"a": 6.342, "b": 6.348, "c": 8.016, "beta": 107.9}, "sites": [["Sr", "2e", 0.2142, 0.25, 0.4311], ["Bi", "2e", 0.2631, 0.25, 0.9578], ["B", "2e", 0.7151, 0.25, 0.8028], ["S", "2e", 0.89, 0.25, 0.0527], ["S", "2e", 0.9069, 0.25, 0.6513], ["S", "4f", 0.4772, 0.5106, 0.2465]], "relaxed_in": "r²SCAN", "starting_structure": "a calculated one from the Alexandria database"}, "values": {"filled_shells": {"Bi 6s": {"electrons_per_atom": 2.0, "centre_eV": -9.77, "lower_mark_eV": -13.2, "upper_mark_eV": -3.0}, "Bi 6p": {"electrons_per_atom": 2.1, "centre_eV": null, "lower_mark_eV": null, "upper_mark_eV": -1.5}, "B 2p": {"electrons_per_atom": 2.3, "centre_eV": null, "lower_mark_eV": null, "upper_mark_eV": -2.5}, "S 3p": {"electrons_per_atom": 4.7, "centre_eV": -2.27, "lower_mark_eV": -5.3, "upper_mark_eV": -0.5}}, "shares_within_0.3_eV_of_the_valence_band_top_percent": {"S 3p": 89, "Bi 6s": 5, "Sr 4d": 3, "Bi 6p": 1, "B 2p": 1, "the rest": 2}, "shares_within_0.3_eV_of_the_conduction_band_bottom_percent": {"Bi 6p": 62, "S 3p": 20, "Sr 4d": 5, "B 2p": 1, "the rest": 11}, "shares_of_the_highest_filled_state_percent": {"S 3p": 96, "B 2p": 1, "Bi 6p": 1, "Sr 4d": 1, "the rest": 1}, "shares_of_the_lowest_empty_state_percent": {"Bi 6p": 62, "S 3p": 17, "Sr 4d": 5, "B 2p": 1, "the rest": 15}}, "ground_state": {"method": "r²SCAN", "program": "our DFT code", "energy_above_hull_meV_per_atom": 40, "magnetic_order": "none"}, "notes_on_the_results": {"notes": ["Part of Bi 6p lies far down, among the s bands, which pull its lower mark down to −11.1 eV, and can pull its centre too, which comes out at −3.89 eV, so neither is given as a value.", "Part of B 2p lies far down, among the s bands, which pull its lower mark down to −12.6 eV, and can pull its centre too, which comes out at −6.83 eV, so neither is given as a value."]}, "run_times": {"this_property": ["Our DFT code, r²SCAN single point with density of states, 2 runs (14 atoms, 4×4×4 k-mesh, 648-point k-mesh for the density of states): 28 to 34 s each on 16 vCPUs (AMD EPYC).", "Of these, the runs added for the analysis of the shells (methods run: r²SCAN) used 9.1 vCPU-minutes.", "Of these, the runs added for the analysis of the band edges (methods run: r²SCAN) used 7.5 vCPU-minutes.", "A calculation may also rest on runs that weren't added for it."]}}